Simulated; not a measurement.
{"material": "amorphous SiO₂/largely crystalline HfO₂ with an oxide layer of 50% Al and 50% Bi", "family": "dipole layers between amorphous silica and largely crystalline hafnia", "design": {"dopant": "Bi", "codopant": "Al", "share": 50}, "added_cations_1e14_per_cm2": {"Al": 3.63, "Bi": 3.63}, "method": "Learned potentials made this structure. NEP89 quenched the two films, and PET-MAD relaxed them, and then, with every mass set to 25 u, melted the middle of the stack at 5000 K, held it at 3200 K for 4.5 ps, cooled it to 1400 K in 9 ps and then to 100 K, and relaxed it. r²SCAN at 500 eV (PAW, Γ point, dipole correction) then relaxed it for up to 12 steps, towards 0.12 eV/Å. Atoms tagged 0 stayed where the potentials put them, and those tagged 2 moved as one body. The undoped stacks' and crystalline oxides' values were calculated beforehand in the DFT code, with the same PAW files. A threshold shift is the vacuum step of a blank, which is the same stack with a layer of HfO₂, less this stack's.", "check_against_measurements": "This method missed its check: for six elements, differences between mean shifts were 0.32 V off, where 0.25 was allowed and predicting no change gives 0.44. That supports a large change's direction, and not its size. The other quantities are unchecked. Measured with Al alone, in other stacks: +40 mV for each 10¹⁴/cm² (Suarez-Segovia et al., IEEE Electron Device Letters), and +0.12 V for 0.56 nm of its oxide (Zheng et al., IEEE Transactions on Electron Devices, 2022). No measured shift was compared for Bi.", "limits": "There is no silicon channel, gate metal or fixed charge, and the layer was put at the interface by hand. The potentials have no explicit long-range electrostatics. PET-MAD's energies favour large dipoles more than r²SCAN's do, so it probably exaggerates differences between layers. The slab's free faces can set its gap. The melt's height is fixed by an assumed volume for each oxide, which the added thickness mostly repeats.", "note": "This is one small glass. Its step scatters from glass to glass by 0.6 to 1.2 V, depending on the layer, so only the mean of many is a prediction. A state's shares are as the DFT code divides it among the atoms, and another division would give other shares.", "zero_of_the_shifts": "The blank only adds HfO₂ to HfO₂, which should shift nothing, yet its vacuum step lies 0.26 ± 0.05 V from that of the stack with no layer, for an unknown cause. So the zero of these shifts is unsure by about that much, and those from the blank were mostly more negative than the measured ones.", "threshold_shift_of_all_cells_V": {"mean": -0.333, "standard_error": 0.073, "cells": 126, "mean_from_the_stack_with_no_layer": -0.07}, "r2SCAN": {"vacuum_step_hafnia_less_silica_eV": -0.985, "slab_gap_eV": 3.61, "highest_filled_state_shares": {"O": 0.86, "Si": 0.01, "Hf": 0.04, "Al": 0.01, "Bi": 0.09}, "lowest_empty_state_shares": {"O": 0.43, "Si": 0.01, "Hf": 0.04, "Al": 0.04, "Bi": 0.48}, "threshold_shift_V": -0.603, "largest_force_left_eV_per_angstrom": 0.082, "dopants": {"Al": {"effective_coordination_number": 4.06, "oxygen_bond_angstrom": 1.794, "share_of_its_oxygens_on_Si": 0.0, "share_of_its_oxygens_on_Hf": 0.94}, "Bi": {"effective_coordination_number": 3.41, "oxygen_bond_angstrom": 2.183, "share_of_its_oxygens_on_Si": 0.27, "share_of_its_oxygens_on_Hf": 0.64}}, "Si_O_Si_bridges": 45, "oxygens_on_one_Si": 6, "O_O_bonds": 0}, "structure_from_the_learned_potentials": {"cell_angstrom": [10.5, 10.5, 29.0], "elements": "O Si O O Si O O O O O O O Si Si O O Si Si O O Si O O O O O O Si Si O Si Si O Si Si Si O Si O O O Si Si O O O O O Si Si O O Si Si O O O O O O Si O O O O Si O O O O Si O O O O Hf O O Hf O O O O O O O Hf O O O O O O Hf O O O O Hf O O O Hf Hf O O Hf Hf O O O O O O O O Hf O Hf O Hf Hf O Hf O Hf O Hf O Hf Hf O Hf O O Hf O Hf Hf O O Hf O Hf O Al O Al O O Bi Bi O Bi O O Al O O O O Al O Bi", "tags": "11101010001001110000010010011111101100010101111100010010000101001011001012222211221111222121212211221211112221111112122212222121211121212221121111111111111111111111", "positions_angstrom": [[2.4, 5.543, 9.835], [0.541, 6.863, 13.256], [10.45, 1.528, 10.486], [10.174, 3.996, 5.228], [6.416, 1.764, 11.83], [6.128, 1.006, 5.706], [5.849, 1.594, 10.299], [4.032, 7.667, 8.329], [0.287, 7.834, 7.544], [8.171, 8.088, 7.893], [6.004, 0.582, 12.778], [9.475, 1.37, 5.619], [5.433, 10.312, 6.6], [3.158, 4.181, 9.536], [9.772, 8.415, 9.898], [8.937, 10.102, 11.564], [9.619, 8.668, 8.293], [2.504, 10.096, 6.861], [2.319, 4.42, 5.606], [2.261, 8.677, 6.059], [0.765, 8.012, 5.999], [6.75, 7.065, 9.87], [1.303, 0.606, 6.488], [10.314, 9.224, 5.388], [0.978, 6.172, 11.844], [5.412, 8.695, 6.282], [7.575, 3.194, 5.53], [2.207, 6.663, 10.937], [4.22, 8.505, 12.06], [4.525, 4.181, 10.421], [6.718, 7.09, 11.476], [8.945, 1.0, 10.732], [10.182, 4.096, 9.824], [4.936, 7.294, 7.025], [5.07, 4.453, 11.937], [0.582, 3.032, 10.69], [6.409, 2.52, 7.832], [6.594, 1.3, 8.893], [6.242, 6.45, 7.472], [2.107, 3.029, 10.086], [8.523, 5.543, 8.452], [9.372, 8.546, 11.471], [10.264, 0.127, 6.272], [8.125, 0.986, 9.346], [0.288, 3.372, 12.258], [1.925, 7.975, 10.044], [6.22, 5.63, 11.96], [5.819, 8.214, 12.168], [9.132, 2.937, 5.936], [0.816, 5.0, 5.86], [6.099, 10.469, 8.083], [3.531, 7.023, 11.804], [6.217, 2.586, 6.207], [9.75, 4.507, 8.325], [1.541, 1.846, 18.199], [9.269, 3.171, 7.54], [0.504, 5.069, 7.458], [4.152, 6.164, 6.148], [0.719, 6.55, 5.296], [4.068, 9.261, 10.593], [3.755, 4.588, 6.379], [3.921, 4.487, 13.038], [2.544, 9.824, 8.454], [3.454, 4.271, 7.943], [10.459, 8.319, 12.667], [7.463, 6.754, 8.465], [6.011, 3.207, 12.42], [8.08, 1.971, 11.729], [3.888, 0.28, 6.459], [4.923, 3.544, 5.88], [3.209, 8.676, 9.342], [9.679, 10.195, 7.735], [1.967, 10.463, 15.354], [2.835, 2.505, 21.752], [0.109, 2.497, 21.947], [4.239, 7.746, 22.242], [2.867, 0.748, 23.703], [8.118, 0.749, 23.704], [2.652, 1.747, 16.491], [6.964, 4.345, 19.823], [0.103, 5.993, 21.951], [8.113, 4.248, 23.718], [4.136, 0.427, 17.014], [9.519, 4.213, 20.126], [8.644, 2.918, 17.487], [5.078, 5.869, 15.147], [9.486, 4.244, 22.243], [2.863, 4.245, 23.713], [0.428, 0.742, 23.762], [4.038, 1.973, 14.769], [2.826, 5.991, 21.755], [4.246, 5.726, 17.966], [8.076, 5.991, 21.757], [7.893, 6.145, 19.469], [8.085, 2.507, 21.757], [0.109, 9.492, 21.944], [6.575, 10.186, 18.292], [6.76, 7.735, 19.657], [1.576, 2.496, 23.335], [8.115, 7.744, 23.708], [0.976, 7.944, 16.707], [5.674, 7.751, 23.772], [2.39, 8.485, 15.508], [7.865, 9.864, 16.481], [3.655, 9.206, 13.39], [9.632, 6.08, 18.318], [4.239, 4.248, 22.242], [6.827, 2.499, 23.339], [5.355, 9.496, 21.951], [7.085, 1.085, 15.76], [6.332, 2.161, 18.85], [2.631, 3.79, 15.987], [9.311, 7.841, 20.16], [1.7, 4.35, 19.371], [3.996, 2.671, 18.081], [0.424, 7.745, 23.767], [4.265, 4.041, 14.972], [5.679, 0.748, 23.765], [9.491, 7.742, 22.24], [5.672, 4.248, 23.771], [7.851, 9.387, 19.671], [4.244, 0.749, 22.239], [2.863, 7.744, 23.71], [6.823, 5.997, 23.343], [5.36, 2.5, 21.95], [8.17, 2.616, 19.554], [5.352, 5.999, 21.956], [0.247, 8.197, 18.482], [2.833, 9.495, 21.754], [5.55, 4.128, 18.362], [3.158, 6.026, 19.592], [8.666, 3.49, 14.892], [1.575, 9.492, 23.335], [1.304, 6.759, 19.5], [8.085, 9.495, 21.755], [2.685, 2.614, 19.548], [0.421, 4.243, 23.769], [9.496, 0.744, 22.237], [6.825, 9.496, 23.337], [3.99, 0.543, 19.895], [9.032, 9.254, 18.02], [1.571, 5.992, 23.339], [6.803, 8.368, 15.915], [5.53, 6.965, 16.626], [4.163, 4.246, 20.128], [5.164, 0.854, 18.38], [5.92, 3.564, 16.324], [7.462, 2.754, 16.085], [3.947, 8.15, 16.566], [10.001, 5.828, 13.953], [10.327, 3.878, 16.327], [5.084, 0.139, 14.676], [9.429, 9.999, 15.285], [0.26, 0.549, 14.198], [8.86, 0.793, 20.084], [8.262, 7.418, 11.876], [0.246, 5.319, 19.462], [1.785, 7.156, 14.183], [0.588, 2.097, 15.607], [1.539, 9.498, 19.124], [6.804, 5.769, 17.76], [3.028, 9.47, 19.942], [3.85, 7.883, 20.091], [8.966, 4.333, 12.882]]}, "structure_after_r2SCAN": {"cell_angstrom": [10.5, 10.5, 29.0], "elements": "O Si O O Si O O O O O O O Si Si O O Si Si O O Si O O O O O O Si Si O Si Si O Si Si Si O Si O O O Si Si O O O O O Si Si O O Si Si O O O O O O Si O O O O Si O O O O Si O O O O Hf O O Hf O O O O O O O Hf O O O O O O Hf O O O O Hf O O O Hf Hf O O Hf Hf O O O O O O O O Hf O Hf O Hf Hf O Hf O Hf O Hf O Hf Hf O Hf O O Hf O Hf Hf O O Hf O Hf O Al O Al O O Bi Bi O Bi O O Al O O O O Al O Bi", "tags": "11101010001001110000010010011111101100010101111100010010000101001011001012222211221111222121212211221211112221111112122212222121211121212221121111111111111111111111", "positions_angstrom": [[2.414, 5.537, 9.844], [0.648, 6.969, 13.242], [10.498, 1.547, 10.415], [10.174, 3.996, 5.228], [6.5, 1.848, 11.792], [6.128, 1.006, 5.706], [5.868, 1.634, 10.291], [4.032, 7.667, 8.329], [0.287, 7.834, 7.544], [8.171, 8.088, 7.893], [6.151, 0.672, 12.76], [9.475, 1.37, 5.619], [5.433, 10.312, 6.6], [3.203, 4.198, 9.533], [9.789, 8.447, 9.896], [8.981, 10.174, 11.545], [9.619, 8.668, 8.293], [2.504, 10.096, 6.861], [2.319, 4.42, 5.606], [2.261, 8.677, 6.059], [0.765, 8.012, 5.999], [6.782, 7.125, 9.864], [1.303, 0.606, 6.488], [10.314, 9.224, 5.388], [1.013, 6.218, 11.836], [5.412, 8.695, 6.282], [7.575, 3.194, 5.53], [2.245, 6.681, 10.92], [4.258, 8.557, 11.997], [4.596, 4.238, 10.366], [6.772, 7.169, 11.469], [8.985, 1.046, 10.683], [10.214, 4.108, 9.816], [4.936, 7.294, 7.025], [5.153, 4.534, 11.87], [0.646, 3.036, 10.64], [6.409, 2.52, 7.832], [6.594, 1.3, 8.893], [6.242, 6.45, 7.472], [2.172, 3.021, 10.058], [8.523, 5.543, 8.452], [9.422, 8.621, 11.472], [10.264, 0.127, 6.272], [8.132, 0.986, 9.319], [0.379, 3.393, 12.208], [1.939, 7.985, 10.03], [6.319, 5.69, 11.916], [5.854, 8.287, 12.134], [9.132, 2.937, 5.936], [0.816, 5.0, 5.86], [6.099, 10.469, 8.083], [3.592, 7.065, 11.735], [6.217, 2.586, 6.207], [9.75, 4.507, 8.325], [1.85, 2.304, 18.085], [9.269, 3.171, 7.54], [0.504, 5.069, 7.458], [4.152, 6.164, 6.148], [0.719, 6.55, 5.296], [4.101, 9.306, 10.537], [3.755, 4.588, 6.379], [4.005, 4.65, 12.958], [2.544, 9.824, 8.454], [3.454, 4.271, 7.943], [10.537, 8.396, 12.637], [7.463, 6.754, 8.465], [6.086, 3.294, 12.358], [8.157, 2.09, 11.635], [3.888, 0.28, 6.459], [4.923, 3.544, 5.88], [3.219, 8.683, 9.33], [9.679, 10.195, 7.735], [2.261, 10.853, 15.155], [3.218, 3.045, 21.483], [0.493, 3.036, 21.678], [4.622, 8.286, 21.973], [3.251, 1.288, 23.434], [8.502, 1.288, 23.435], [2.853, 2.132, 16.347], [7.343, 4.866, 19.567], [0.486, 6.533, 21.682], [8.496, 4.787, 23.449], [4.37, 0.822, 16.926], [9.897, 4.735, 19.844], [8.912, 3.364, 17.209], [5.312, 6.278, 14.863], [9.869, 4.783, 21.974], [3.246, 4.785, 23.444], [0.812, 1.282, 23.493], [4.306, 2.392, 14.743], [3.21, 6.531, 21.486], [4.546, 6.193, 17.676], [8.46, 6.531, 21.488], [8.252, 6.665, 19.192], [8.469, 3.047, 21.488], [0.493, 10.031, 21.674], [6.888, 10.7, 18.076], [7.131, 8.251, 19.433], [1.96, 3.036, 23.066], [8.499, 8.284, 23.439], [1.138, 8.484, 16.382], [6.058, 8.291, 23.503], [2.624, 8.812, 15.166], [8.134, 10.306, 16.244], [3.645, 9.297, 13.27], [9.968, 6.574, 18.015], [4.622, 4.787, 21.973], [7.211, 3.039, 23.07], [5.739, 10.036, 21.682], [7.162, 1.471, 15.6], [6.684, 2.673, 18.631], [2.781, 4.213, 15.882], [9.688, 8.37, 19.879], [2.073, 4.873, 19.136], [4.347, 3.128, 17.848], [0.808, 8.284, 23.498], [4.444, 4.446, 14.903], [6.062, 1.287, 23.496], [9.874, 8.282, 21.97], [6.055, 4.787, 23.502], [8.196, 9.914, 19.422], [4.628, 1.289, 21.97], [3.247, 8.284, 23.441], [7.206, 6.536, 23.074], [5.744, 3.04, 21.681], [8.538, 3.13, 19.294], [5.736, 6.539, 21.687], [0.588, 8.737, 18.204], [3.217, 10.035, 21.485], [5.899, 4.632, 18.149], [3.503, 6.558, 19.328], [8.85, 3.675, 14.616], [1.959, 10.032, 23.066], [1.659, 7.269, 19.161], [8.469, 10.034, 21.486], [3.049, 3.147, 19.329], [0.805, 4.783, 23.5], [9.879, 1.284, 21.968], [7.209, 10.036, 23.068], [4.359, 1.081, 19.697], [9.344, 9.769, 17.753], [1.955, 6.531, 23.07], [7.029, 8.846, 15.666], [5.772, 7.388, 16.328], [4.541, 4.787, 19.864], [5.483, 1.388, 18.18], [6.209, 4.045, 16.122], [7.676, 3.124, 15.886], [4.164, 8.558, 16.263], [10.106, 5.912, 13.929], [10.57, 4.352, 15.957], [5.244, 0.475, 14.731], [9.613, 10.568, 14.988], [0.582, 0.989, 13.956], [9.239, 1.32, 19.818], [8.31, 7.495, 11.886], [0.609, 5.824, 19.129], [1.915, 7.234, 14.132], [0.865, 2.5, 15.381], [1.927, 9.99, 18.834], [7.098, 6.296, 17.509], [3.407, 9.999, 19.666], [4.216, 8.41, 19.813], [9.076, 4.491, 12.671]]}, "run_times": ["melt and quench of 2 cells with the learned potential PET-MAD, 64 runs (164 atoms): 3,528 to 5,524 s each on 4 vCPUs (AMD EPYC).", "r²SCAN relaxation, 128 runs (164 atoms): 132 to 892 s each on 16 vCPUs (AMD EPYC, Intel Xeon).", "HSE06 single point, 4 runs (164 atoms): 434 to 742 s each on 16 vCPUs (AMD EPYC, Intel Xeon)."]}